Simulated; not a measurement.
{"formula": "Cs6BaI8", "space_group": "R-3", "property": "relaxed structure and formation energy", "method": {"name": "r²SCAN+rVV10", "program": "our DFT code"}, "notes": ["A learned potential took the relaxation's first steps, and DFT finished it. No distortion of lower symmetry was looked for, except any that an order of spins or orbitals brings, so the crystal may be unstable against one.", "The values with spin–orbit coupling rest on a further run, with no atom moved. All the others leave it out. In our tests on six compounds, our DFT code and VASP differed by 0.01 eV per atom on average in the coupling's effect on the formation energy.", "The hull is built from a list of measured and predicted phases of these elements, in the same method. Most of those were relaxed by a learned potential and then loosely by DFT, which in a few left the potential's cell as it was.", "A label such as I1 counts that element's sites, in the structure's order.", "The formation energy is relative to bcc Cs, bcc Ba and solid I₂.", "Our list of phases has no other structure of this formula, so none was compared.", "The gap of a halide in r²SCAN+rVV10 is typically 25 to 35% too narrow, by our tests.", "With spin–orbit coupling a gap in r²SCAN+rVV10 is usually too narrow, so it needn't be nearer the real one than the gap without."], "structure": {"cell": {"a": 11.171, "c": 22.338}, "sites": [["Cs", "18f", 0.0136, 0.4039, 0.9209], ["Ba", "3a", 0, 0, 0], ["I", "6c", 0, 0, 0.3415], ["I", "18f", 0.0071, 0.2574, 0.0857]], "relaxed_in": "r²SCAN+rVV10", "before_relaxation": {"source": "a calculated one from the Alexandria database", "space_group": "R-3", "cell": {"a": 11.413, "c": 23.007}, "sites": [["Cs", "18f", 0.0175, 0.4053, 0.9202], ["Ba", "3a", 0, 0, 0], ["I", "6c", 0, 0, 0.3415], ["I", "18f", 0.0102, 0.2556, 0.0852]]}}, "values": {"formation_energy_eV_per_atom": -1.818, "energy_above_hull_meV_per_atom": 47, "cohesive_energy_eV_per_atom": 3.05, "band_gap_eV": 4.3, "gap_is_direct": true, "least_direct_gap_eV": 4.3, "density_g_per_cm3": 4.02, "volume_Å3_per_atom": 53.65, "magnetic_order": "none", "formation_energy_with_spin_orbit_eV_per_atom": -1.805, "band_gap_with_spin_orbit_eV": 3.99, "least_direct_gap_with_spin_orbit_eV": 3.99, "dimensions_of_bonding": 3, "is_polar": false, "nearest_neighbours_Å": {"Ba–I": 3.42, "Cs–I": 3.82}, "neighbours": {"Cs": "7 I at 3.82 to 4.01 Å", "Ba": "6 I at 3.42 Å [BaI₆ octahedron]", "I1": "6 Cs (3 at 3.83 and 3 at 3.89 Å)", "I2": "1 Ba at 3.42 Å and 5 Cs at 3.82 to 4.01 Å"}, "lowest_mixture_of_other_formulas": [{"formula": "CsI", "space_group": "Pm-3m", "share_of_atoms": 0.733, "formation_energy_eV_per_atom": -1.802, "structure_is_from": "the Materials Project"}, {"formula": "CsBa2I5", "space_group": "P2_1/c", "share_of_atoms": 0.267, "formation_energy_eV_per_atom": -2.039, "structure_is_by_analogy": true}], "energy_above_that_mixture_meV_per_atom": 47}, "notes_on_the_results": {"notes": ["The relaxed crystal is itself among the listed phases, one from Alexandria.", "No moments survive from a start with parallel spins.", "The band gap is direct, at Γ. The valence bands are as high at the zone-boundary point k = (0, 0, 1.5), to within 0.01 eV. Here k is in the reciprocal axes of the conventional cell."], "on_the_method": {"known_error": "On compounds with a large volume per atom in our tests, it missed measured formation enthalpies by 0.06 eV per atom and volumes by 1.7% on average. Its competing phases and elements may have used any of our builds. Put on one zero, their energies agreed within 0.13 meV per atom in nine of ten, but about one magnetic run in fifty ended in another state."}}, "run_times": {"relaxation_and_ground_state": ["The learned potential PET-MAD, first guess at the structure, which DFT may not use (15 atoms): 8 s on 4 vCPUs (Intel Xeon).", "Our DFT code, r²SCAN+rVV10 single point, 2 runs (15 atoms): 12 s (9 k-points) and 27 s (16 k-points, spin-polarised) on 4 vCPUs (Intel Xeon).", "Our DFT code, r²SCAN+rVV10 relaxation, 2 runs (15 atoms): 6 s (16 k-points, 5 steps) and 11 s (4×4×4 k-mesh, 2 steps) on 16 vCPUs.", "Our DFT code, r²SCAN+rVV10 single point with band energies, 2 runs (15 atoms, 16 k-points): 6 s (bands at 13 k-points) and 12 s (bands at 39 k-points) on 16 vCPUs.", "Our DFT code, r²SCAN+rVV10+SOC single point with band energies, 2 runs (15 atoms, 9 k-points): 8 s (bands at 8 k-points) and 16 s (with a search for the band edges over many further k-points) on 16 vCPUs.", "Together these used 19 vCPU-minutes."]}}